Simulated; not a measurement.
{"formula": "Tl2TeCl6", "space_group": "Fm-3m", "property": "Seebeck coefficient against doping and temperature", "of": {"carriers": "holes"}, "method": {"name": "Boltzmann equation at a constant relaxation time, on HSE06's bands with spin–orbit coupling, as our own script fitted them to its levels and r²SCAN's", "program": "The DFT code and BoltzTraP2 26.3.1", "known_error": "In our only tests with gaps over 1 eV in r²SCAN, on three oxides and TiCoSb, whose gaps reach 2.2 eV, it fell short of all 14 measured coefficients, typically by a third."}, "notes": ["BoltzTraP2 interpolated the bands from 72 k-points that symmetry leaves distinct, and misses further points near the edges by about 1 meV.", "Each mass is that of one parabolic band with as many holes and the same conductivity or Seebeck coefficient.", "While one sign of carrier conducts, the coefficient depends on how the relaxation time changes with energy, and not on its length. The second set of values has scattering in proportion to the density of states, which in doped crystals missed measurements by more, nearly always falling short, and sometimes had the wrong sign.", "Doping only moves the Fermi level in the static crystal's bands, which is crude at 10²¹ per cm³. Phonon drag and polarons are left out, and whether the crystal can be so doped or so heated isn't calculated.", "The remaining notes are on the crystal's structure and ground state.", "Without spin–orbit coupling, the gap in r²SCAN+rVV10 of a halide of Tl or Pb is typically about 10% too narrow."], "caution": "Some of these results are doubtful; see the notes after them.", "structure": {"cell": {"a": 10.003}, "sites": [["Tl", "8c", 0.25, 0.25, 0.25], ["Te", "4a", 0, 0, 0], ["Cl", "24e", 0.2537, 0, 0]], "relaxed_in": "r²SCAN+rVV10", "starting_structure": "a measured one from the Crystallography Open Database"}, "values": {"net_doping_per_cm3": [1e+18, 1e+19, 1e+20, 1e+21], "seebeck_coefficient_microvolt_per_K": {"300 K": [735, 536, 337, 135], "600 K": [774, 575, 376, 173], "900 K": [791, 592, 393, 189]}, "seebeck_coefficient_with_scattering_by_density_of_states_microvolt_per_K": {"300 K": [749, 550, 353, 156], "600 K": [805, 607, 408, 208], "900 K": [839, 641, 442, 242]}, "conductivity_over_relaxation_time_1e18_per_ohm_m_s": {"300 K": [0.011, 0.11, 1.1, 11], "600 K": [0.01, 0.1, 1.0, 10], "900 K": [0.0098, 0.098, 0.98, 9.6]}, "fermi_level_below_the_valence_band_top_eV": {"300 K": [-0.17, -0.11, -0.05, 0.03], "600 K": [-0.37, -0.25, -0.13, 0.01], "900 K": [-0.58, -0.4, -0.22, -0.02]}, "conductivity_mass_in_electron_masses": {"300 K": [2.6, 2.6, 2.6, 2.7], "600 K": [2.7, 2.7, 2.7, 2.8], "900 K": [2.9, 2.9, 2.9, 2.9]}, "seebeck_mass_in_electron_masses": {"300 K": [6.5, 6.5, 6.4, 5.3], "600 K": [4.4, 4.4, 4.3, 3.8], "900 K": [3.3, 3.3, 3.3, 2.9]}, "highest_power_factor_over_relaxation_time_1e10_W_per_m_K2_s": {"300 K": 21, "600 K": 30, "900 K": 34}, "doping_at_that_power_factor_per_cm3": {"300 K": 6e+20, "600 K": 9e+20, "900 K": 1e+21}, "seebeck_coefficient_at_that_power_factor_microvolt_per_K": {"300 K": 180, "600 K": 187, "900 K": 189}, "gap_of_these_bands_eV": 2.99}, "ground_state": {"method": "r²SCAN+rVV10", "program": "dft", "energy_above_hull_meV_per_atom": 0, "magnetic_order": "none"}, "notes_on_the_results": {"notes": ["The bands are r²SCAN's, corrected by a fit to HSE06's own levels at 49 k-points. Near the edges the fit misses a point that is left out of it by about 1 meV, on average.", "The bands have a gap of 2.99 eV, against a gap of 2.51 eV in r²SCAN with spin–orbit coupling.", "Within 0.3 eV of their top, the valence bands have maxima at X (one valley). Valleys with a barrier of under 15 meV between them count as one.", "The highest power factor is sought among the dopings of 10¹⁷ to 10²¹ per cm³ that give the coefficient the carriers' own sign, and leave the Fermi level within 0.5 eV of the gap. At 900 K it is still rising at one of those limits."]}, "run_times": {"this_property": ["r²SCAN single point, 2 runs (9 atoms): 6 s (4×4×4 k-mesh) and 6 s (6×6×6 k-mesh) on 4 vCPUs (AMD EPYC).", "r²SCAN single point with band energies, 2 runs (9 atoms, 4×4×4 k-mesh): 6 s (bands at 6 k-points) and 8 s (bands at 20 k-points) on 4 vCPUs (AMD EPYC).", "r²SCAN+SOC single point with band energies, 2 runs (9 atoms, 4×4×4 k-mesh): 9 s (bands at 16 k-points) and 23 s (bands at 88 k-points) on 16 vCPUs (AMD EPYC).", "r²SCAN+SOC single point with band energies, 2 runs (9 atoms, 4×4×4 k-mesh): 11 s (bands at 3 k-points) and 17 s (bands at 8 k-points) on 4 vCPUs (AMD EPYC).", "Gaussian-process model of a hybrid's correction to the bands, 3 runs: 1 to 2 s each on 4 vCPUs (AMD EPYC), summing to 4 s.", "HSE06+SOC single point with band energies, 2 runs (9 atoms, 16 k-points, light settings): 78 s (bands at 26 k-points) and 78 s (bands at 20 k-points) on 16 vCPUs (AMD EPYC).", "BoltzTraP2, band interpolation and Boltzmann transport (9 atoms, 4 bands, 72 irreducible k-points): 6 s on 4 vCPUs (AMD EPYC).", "BoltzTraP2, band interpolation and search for valleys (9 atoms, 4 bands, 72 irreducible k-points): 3 s on 4 vCPUs (AMD EPYC).", "Together these used 55 vCPU-minutes."]}}